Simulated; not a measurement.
{"formula": "La12Co5Sb", "space_group": "Immm", "property": "orbital make-up of the electronic states", "method": {"name": "r²SCAN, with Löwdin's projections of the states", "program": "our DFT code", "known_error": "In our tests on 61 crystals, our DFT code and VASP agreed within 0.05 eV on a centre and 1 point on a share nine times in ten, but another choice of orbitals often changes a share by 10 to 60% of itself, and typically moves a centre by 0.1 eV, or by 0.3 for an early metal's d and 0.7 for a metal's p."}, "notes": ["Our DFT code projects the states on free atoms' orbitals, made orthogonal by Löwdin's method, and our own script averages over energy, so counts and shares are approximate.", "A shell's centre is the mean energy of the middle 80% of its filled states, over all its element's atoms, and its marks are the means around their 10% and 90% points. Its count includes its share of the bonds, so a formally empty shell has one too.", "Energies are from the Fermi level, and states are counted down to −12 eV, or −17 for La 5d, Sb 5s and Sb 5p. A shell may have gaps between its marks, so its centre is a mean and needn't be a level. Weight in a distant band can pull a mark far out, and the centre too.", "Densities of states are of both spins, and are converged to about 5%, except beside narrow peaks and in dips. Those at the Fermi level are averaged over about 0.1 eV, so beside a steep edge they take in its tail.", "The rest of the states lies in shells that aren't named, such as most elements' outer s, or in no orbital, as between the atoms. Most metals' empty p shells aren't projected on, so their neighbours' counts and shares take in part of that weight.", "The d shell of La is wide enough to take in part of the neighbours' states, so its weight in the filled states and at the Fermi level can be too high.", "The f shell of La is empty in the free atom, so its count is mixed in from other states, and its weight in the filled states and at the Fermi level depends much on the projection.", "These states are calculated without spin–orbit coupling, which would split Sb 5p.", "The remaining notes are on the crystal's structure and ground state.", "r²SCAN puts the magnetic metals Cr, Fe and Co too low in energy beside many of their compounds, so one that has been made can seem unstable, most of all where that element is among its competing phases."], "structure": {"cell": {"a": 9.74, "b": 10.04, "c": 10.38}, "sites": [["La", "8l", 0, 0.1849, 0.1873], ["La", "8m", 0.3158, 0, 0.3283], ["La", "8n", 0.3152, 0.1758, 0], ["Co", "2a", 0, 0, 0], ["Co", "4g", 0, 0.3586, 0], ["Co", "4j", 0.5, 0, 0.1327], ["Sb", "2c", 0.5, 0.5, 0]], "relaxed_in": "r²SCAN", "starting_structure": "a calculated one from the Alexandria database"}, "values": {"filled_shells": {"La 5d": {"electrons_per_atom": 2.3, "centre_eV": -1.54, "lower_mark_eV": -2.9, "upper_mark_eV": -0.3}, "La 4f": {"electrons_per_atom": 0.2, "centre_eV": -1.23, "lower_mark_eV": -2.3, "upper_mark_eV": -0.3}, "Co 3d": {"electrons_per_atom": 7.9, "centre_eV": -1.48, "lower_mark_eV": -2.2, "upper_mark_eV": -0.7}, "Sb 5s": {"electrons_per_atom": 1.6, "centre_eV": -9.39, "lower_mark_eV": -9.4, "upper_mark_eV": -8.6}, "Sb 5p": {"electrons_per_atom": 3.7, "centre_eV": -2.7, "lower_mark_eV": -3.3, "upper_mark_eV": -1.2}}, "states_at_the_fermi_level_per_eV_per_atom": 0.8, "mean_states_per_eV_per_atom_in_ranges_from_the_fermi_level": {"−1.5 to 0 eV": 1.47, "−0.3 to 0 eV": 0.87, "0 to 0.3 eV": 0.77, "0 to 1.5 eV": 1.19}, "shares_at_the_fermi_level_percent": {"La 5d": 65, "Co 3d": 14, "La 4f": 6, "Sb 5p": 1, "the rest": 14}, "states_at_the_fermi_level_per_eV_per_atom_of_its_element": {"La 5d": 0.78, "La 4f": 0.07, "Co 3d": 0.4, "Sb 5s": 0.016, "Sb 5p": 0.15}}, "ground_state": {"method": "r²SCAN", "program": "our DFT code", "energy_above_hull_meV_per_atom": 68, "magnetic_order": "none"}, "notes_on_the_results": {"notes": ["Within 1.5 eV of the Fermi level the density of states, per eV and atom and averaged over about 0.1 eV, is highest (2.62) at −1.20 eV. It stays above half of that from −2.12 to −0.93 eV, which reaches beyond those 1.5 eV. Within 1.5 eV of the Fermi level it is lowest (0.75) at +0.15 eV."]}, "run_times": {"this_property": ["Our DFT code, r²SCAN single point with density of states (18 atoms, 5×5×5 k-mesh, 10×10×10 k-mesh for the density of states): 2.5 min on 16 vCPUs (AMD EPYC)."]}}